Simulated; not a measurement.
{"formula": "Sm2AlGe3", "space_group": "Pnma", "property": "orbital make-up of the electronic states", "method": {"name": "r²SCAN, with Löwdin's projections of the states", "program": "our DFT code", "known_error": "In our tests on 61 crystals, our DFT code and VASP agreed within 0.05 eV on a centre and 1 point on a share nine times in ten, but another choice of orbitals often changes a share by 10 to 60% of itself, and typically moves a centre by 0.1 eV, or by 0.3 for an early metal's d and 0.7 for a metal's p."}, "notes": ["Our DFT code projects the states on free atoms' orbitals, made orthogonal by Löwdin's method, and our own script averages over energy, so counts and shares are approximate.", "A shell's centre is the mean energy of the middle 80% of its filled states, over all its element's atoms, and its marks are the means around their 10% and 90% points. Its count includes its share of the bonds, so a formally empty shell has one too.", "Energies are from the Fermi level, and states are counted down to −17 eV. A shell may have gaps between its marks, so its centre is a mean and needn't be a level. Weight in a distant band can pull a mark far out, and the centre too.", "Densities of states are of both spins, and are converged to about 5%, except beside narrow peaks and in dips. Those at the Fermi level are averaged over about 0.1 eV, so beside a steep edge they take in its tail.", "The rest of the states lies in shells that aren't named, such as most elements' outer s, or in no orbital, as between the atoms. Most metals' empty p shells aren't projected on, so their neighbours' counts and shares take in part of that weight.", "The d shell of Sm is wide enough to take in part of the neighbours' states, so its weight in the filled states and at the Fermi level can be too high.", "The remaining notes are on the crystal's structure and ground state.", "Sm is calculated as trivalent, with its 4f electrons held in the core, so their moment and levels are left out. Its PAW file is pslibrary's, regenerated with an added f projector that was set by agreement with VASP."], "values": {"filled_shells": {"Sm 5d": {"electrons_per_atom": 2.2, "centre_eV": -2.7, "lower_mark_eV": -8.0, "upper_mark_eV": -0.5}, "Al 3p": {"electrons_per_atom": 1.9, "centre_eV": -4.63, "lower_mark_eV": -9.7, "upper_mark_eV": -1.4}, "Ge 4s": {"electrons_per_atom": 1.3, "centre_eV": -8.9, "lower_mark_eV": -11.0, "upper_mark_eV": -4.2}, "Ge 4p": {"electrons_per_atom": 2.9, "centre_eV": -3.05, "lower_mark_eV": -6.5, "upper_mark_eV": -1.2}}, "states_at_the_fermi_level_per_eV_per_atom": 0.4, "mean_states_per_eV_per_atom_in_ranges_from_the_fermi_level": {"−1.5 to 0 eV": 0.3, "−0.3 to 0 eV": 0.38, "0 to 0.3 eV": 0.4, "0 to 1.5 eV": 0.44}, "shares_at_the_fermi_level_percent": {"Sm 5d": 53, "Ge 4p": 30, "Al 3p": 6, "Ge 4s": 3, "the rest": 7}, "states_at_the_fermi_level_per_eV_per_atom_of_its_element": {"Sm 5d": 0.64, "Al 3p": 0.16, "Ge 4s": 0.027, "Ge 4p": 0.24}}, "structure": {"cell": {"a": 6.85, "b": 4.29, "c": 17.998}, "sites": [["Sm", "4c", 0.1687, 0.25, 0.0855], ["Sm", "4c", 0.1799, 0.25, 0.2972], ["Al", "4c", 0.4509, 0.25, 0.9379], ["Ge", "4c", 0.0163, 0.25, 0.8201], ["Ge", "4c", 0.1358, 0.25, 0.6865], ["Ge", "4c", 0.2405, 0.25, 0.4658]], "relaxed_in": "r²SCAN", "starting_structure": "a calculated one from the Materials Project"}, "ground_state": {"method": "r²SCAN", "program": "our DFT code", "energy_above_hull_meV_per_atom": 5, "magnetic_order_without_4f_moments": "none"}, "notes_on_the_results": {"notes": ["Within 1.5 eV of the Fermi level the density of states, per eV and atom and averaged over about 0.1 eV, is highest (0.60) at the upper end of that range. Within 1.5 eV of the Fermi level it is lowest (0.11) at −0.55 eV."]}, "run_times": {"this_property": ["Our DFT code, r²SCAN single point with density of states (24 atoms, 120 k-points, 600-point k-mesh for the density of states): 1.9 min on 16 vCPUs (AMD EPYC)."]}}